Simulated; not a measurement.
{"formula": "GaTaO4", "space_group": "C2/m", "property": "surface energy and band edges", "of": {"face": "(0 0 1)", "termination": "O, with O at 0.23 Å and GaO at 0.53 Å beneath it as cut"}, "method": {"name": "r²SCAN on a slab, with HSE06 for the band edges that are marked so", "program": "dft", "known_error": "In our tests on ten faces, ionisation energies were on average 0.4 eV off in HSE06 and 0.8 in r²SCAN, and up to 1.1 and 1.7 too low (MgO), and seven faces' affinities 0.3 and 0.4 eV off on average, and up to 0.9 and 1.2; the surface energy is untested."}, "notes": ["The band edges are the crystal's own, and leave out the face's states in the gap.", "The cut breaks 8.5 Ga–O (2.02 Å) and 8.5 Ta–O (2.48 Å) bonds per nm², for the two new faces together.", "The slab is bare and stoichiometric. A learned potential (PET-OMat) chose its cut and starting positions, from which r²SCAN relaxed it, with its middle held. A reconstruction may have been missed.", "The values leave out spin–orbit coupling.", "The remaining notes are on the crystal's structure and ground state.", "In a wide-gap oxide of Ti, V, Nb, Ta, Mo or W, the gap in r²SCAN is typically 0 to 15% below the measured edge of absorption, by our tests."], "caution": "The crystal's structure or ground state is in some doubt; see the notes after the results.", "values": {"surface_energy_J_per_m2": 0.56, "ionisation_energy_eV": 7.31, "electron_affinity_eV": 3.04, "ionisation_energy_hse06_eV": 8.06, "electron_affinity_hse06_eV": 2.63, "gap_at_face_eV": 4.17, "filled_surface_states_above_valence_top_eV": 0.1, "tensile_surface_stress_averaged_over_directions_N_per_m": 3.7, "outer_atoms_move_out_from_slab_middle_A": {"O": -0.07}}, "structure": {"cell": {"a": 12.487, "b": 3.753, "c": 6.683, "beta": 106.94}, "sites": [["Ga", "4i", 0.0938, 0, 0.1951], ["Ta", "4i", 0.1911, 0, 0.769], ["O", "4i", 0.0647, 0, 0.8818], ["O", "4i", 0.1259, 0, 0.4925], ["O", "4i", 0.2722, 0, 0.1543], ["O", "4i", 0.3556, 0, 0.7932]], "relaxed_in": "r²SCAN", "starting_structure": "a calculated one from the Alexandria database", "slab": {"atoms": 36, "thickness_A": 19.2, "surface_cell": {"a": 3.75, "b": 6.52, "gamma": 106.7}}}, "ground_state": {"method": "r²SCAN", "program": "dft", "energy_above_hull_meV_per_atom": 58, "magnetic_order": "none"}, "notes_on_the_results": {"notes": ["The remaining notes are on the crystal's structure and ground state.", "The crystal lies 58 meV per atom above another structure of this formula, one built by analogy with a form of InTaO₄, in space group P2/c."]}, "run_times": {"this_property": ["The learned potential PET-OMat, first guess at the structure, which DFT may not use (12 atoms): 13 s on 4 vCPUs (AMD EPYC).", "The learned potential PET-OMat, screening and relaxations of candidate slabs, 3 runs (at most 128 atoms): from 52 s (1 face) to 5.4 min (14 faces) on 16 vCPUs, summing to 9.3 min.", "r²SCAN relaxation in a fixed cell, 6 runs (cell with vacuum): from 8 s (24 atoms, 15 k-points, 5 steps) to 31 s (72 atoms, 9 k-points, 6 steps) on 16 vCPUs, summing to 1.9 min.", "r²SCAN single point, 6 runs (cell with vacuum): from 7 s (36 atoms, 18 k-points) to 21 s (72 atoms, 12 k-points) on 16 vCPUs (AMD EPYC), summing to 72 s.", "r²SCAN single point, 6 runs: from 10 s (12 atoms, 144 k-points) to 19 s (24 atoms, 18 k-points, cell with vacuum) on 4 vCPUs (AMD EPYC), summing to 76 s.", "r²SCAN single point with band energies, 3 runs (cell with vacuum): from 17 s (36 atoms, 18 k-points, bands at 26 k-points) to 41 s (72 atoms, 12 k-points, bands at 20 k-points) on 16 vCPUs (AMD EPYC), summing to 79 s.", "r²SCAN single point with band energies, 2 runs (12 atoms, bands at 1 k-point): 7 s (36 k-points) and 8 s (60 k-points) on 4 vCPUs (AMD EPYC).", "HSE06 single point with band energies (12 atoms, 36 k-points, bands at 4 k-points): 11 s on 16 vCPUs (AMD EPYC).", "HSE06 single point, 3 runs (cell with vacuum): from 16 s (24 atoms, 8 k-points) to 39 s (48 atoms, 4 k-points) on 16 vCPUs (AMD EPYC), summing to 75 s.", "Together these used 4.1 vCPU-hours.", "These runs were for 3 cuts of its faces together."]}}